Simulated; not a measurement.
{"formula": "Sc(Se2O6)(SeO3)", "space_group": "Cc", "property": "Bader charges", "method": {"name": "r²SCAN, with Bader's analysis of the density", "program": "our DFT code", "known_error": "In our tests on over 100 crystals, our DFT code's and VASP's mean charges of an element differed by 0.01 e in the median, and by about 0.3 e at most, in perchlorates, where our DFT code's match a calculation with all the electrons."}, "notes": ["Sites are numbered by element in the order of the structure's list, and are given only where an element's atoms differ by 0.05 e or more.", "A Bader charge is not an oxidation state: in a salt it's usually smaller, and in an alloy it also counts how the atoms share the space.", "Our own script averages the atoms' charges, and gives any maximum of the density on a bond between two like atoms of a non-metal or metalloid to those atoms.", "Electrons between the atoms, as in an electride, count as an atom's unless the density has a maximum there."], "caution": "The crystal's structure or ground state is in some doubt; see the notes after the results.", "values": {"mean_charges_e": {"Sc": 2.21, "Se": 2.51, "O": -1.08}, "charges_of_unlike_sites_e": {"Se1": 2.97, "Se2": 2.41, "Se3": 2.14, "O1": -1.12, "O2": -1.03, "O3": -1.15, "O4": -1.09, "O5": -1.01, "O6": -0.92, "O7": -1.12, "O8": -1.15, "O9": -1.13}, "mean_basin_volumes_Å3": {"Sc": 8.4, "Se": 12.7, "O": 16.4}}, "structure": {"cell": {"a": 12.219, "b": 8.946, "c": 7.444, "beta": 107.37}, "sites": [["Sc", "4a", 0, 0.2425, 0], ["Se", "4a", 0.1101, 0.4037, 0.6681], ["Se", "4a", 0.2645, 0.0546, 0.2175], ["Se", "4a", 0.381, 0.3879, 0.8461], ["O", "4a", 0.0195, 0.4569, 0.1297], ["O", "4a", 0.09, 0.2837, 0.5011], ["O", "4a", 0.1175, 0.3233, 0.8692], ["O", "4a", 0.141, 0.1424, 0.1819], ["O", "4a", 0.2423, 0.4907, 0.7144], ["O", "4a", 0.2776, 0.0546, 0.9055], ["O", "4a", 0.3652, 0.1847, 0.2717], ["O", "4a", 0.3912, 0.2951, 0.6596], ["O", "4a", 0.4624, 0.4634, 0.3558]], "relaxed_in": "r²SCAN", "starting_structure": "a calculated one from the Alexandria database"}, "ground_state": {"method": "r²SCAN", "program": "our DFT code", "energy_above_hull_meV_per_atom": 86, "magnetic_order": "none"}, "notes_on_the_results": {"notes": ["The remaining notes are on the crystal's structure and ground state.", "The ground state's bands, in r²SCAN, touch or overlap only slightly, and that functional can close a real gap."]}, "run_times": {"this_property": ["Our DFT code, r²SCAN single point with Bader charges (26 atoms, 105 k-points): 26 s on 16 vCPUs (AMD EPYC)."]}}